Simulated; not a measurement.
{"material": "amorphous Si₆₆Al₁₈La₁₆ oxynitride with 59% N", "family": "silicate glasses and oxynitrides", "design": {"base": "Si", "second": "La", "second_percent": 16, "third": "Al", "third_percent": 18, "fourth": null, "fourth_percent": 0, "nitrogen": 59}, "nominal_atomic_percent": {"Al": 7.46, "La": 6.63, "N": 34.55, "O": 24.01, "Si": 27.35}, "method": "One cell of this glass, which learned potentials quenched from the melt and DFT then relaxed. One cell's values scatter about the glass's. Springs kept the hot anions from pairing. So fast a quench leaves more disorder than a real glass has, and the composition may really crystallise or unmix. VASP then calculated the cells in r²SCAN+rVV10 at one k-point, without spin. A cell counts as relaxed if no force is over 0.15 eV/Å. A learned potential proposes how the ions follow a strain or a field, and directions in which it slides are pinned. That can leave one cell's modulus a fifth too high. The moduli are Voigt's averages, an upper bound. Neighbours are counted within 1.32 times the cation's usual distance to its three nearest anions, and their means are over the cations. The mean bond length averages each kind of bond's median. The formation energy is from the elements' crystals and molecules, whose runs had their own cutoff and k-meshes, with no correction. The electrons' responses are plain r²SCAN's. The spectrum is of independent electrons on a finer mesh, with the empty bands raised by HSE06's shift. Tauc's line is fitted where α is 30,000 to 200,000 per cm, and no gap is given where it ends well below the cells' lowest transitions. The index is at 633 nm, from ε∞ in a finite field, with that spectrum's dispersion.", "check_against_measurements": {"summary": "Against measurements on dense films and bulk glasses of oxides and oxynitrides, this method's mean error, and its root-mean-square error in a change, were: density 1% low and 5% (45 cases); Young's modulus 18% low and 21% (29 cases); index 1% high and 3% (34 cases); dielectric constant κ 3% low and 37% (76 cases); Tauc gap 13% low and 23% (31 cases, and 1 with no value). Over amorphous materials of all sorts, they were 1% high and 2% for 50 bond lengths, and 1% high and 13% for 53 coordination numbers. No formation energy or thermal conductivity was compared.", "properties": {"density": {"bar": "met", "least_change_taken_as_resolved": "12%"}, "Young's modulus": {"bar": "missed, with an error in a change of 21% (23% among films), against a bar of 11% and 64% for predicting no change", "least_change_taken_as_resolved": "26%"}, "refractive index": {"bar": "missed, with an error in a change of 4.1% among films, against a bar of 3.5% and 19% for predicting no change", "least_change_taken_as_resolved": "7%"}, "dielectric constant κ": {"bar": "missed, with an error in a change of 37% (45% among films), against a bar of 15% and 90% for predicting no change", "least_change_taken_as_resolved": "45%"}, "Tauc gap": {"bar": "missed, with an error in a change of 23%, against a bar of 9% and 39% for predicting no change", "least_change_taken_as_resolved": "26%"}, "mean bond length": {"bar": "missed, with an error in a change of 2.7% among films, against a bar of 2% and 22% for predicting no change", "least_change_taken_as_resolved": "4%"}, "mean coordination number": {"bar": "missed, with an error in a change of 13% (15% among films), against a bar of 10% and 69% for predicting no change", "least_change_taken_as_resolved": "17%"}}}, "atoms_in_the_cell": {"Al": 7, "La": 6, "N": 33, "O": 22, "Si": 26}, "density_g_per_cm3": 3.786, "youngs_modulus_gpa": 185.358, "mean_coordination": 4.744, "mean_bond_length_angstrom": 1.979, "formation_energy_ev_per_atom": -1.961, "static_dielectric_constant": 12.082, "refractive_index": 1.975, "tauc_gap_ev": 4.558, "bulk_modulus_gpa": 128.059, "shear_modulus_gpa": 73.627, "electronic_dielectric_constant": 3.8, "hse06_gap_between_levels_at_gamma_ev": 4.259, "failures": [], "structure_from_the_learned_potential": {"cubic_cell_side_angstrom": 10.406, "positions_angstrom": {"Al": [[5.198, 2.728, 5.851], [9.31, 8.602, 7.546], [7.498, 9.553, 9.849], [1.671, 1.838, 9.809], [9.841, 0.936, 8.561], [3.148, 4.261, 0.696], [0.675, 5.972, 7.629]], "La": [[1.879, 2.784, 3.594], [7.851, 4.663, 7.485], [2.434, 9.743, 1.492], [2.439, 10.284, 7.514], [8.169, 2.671, 3.866], [5.609, 6.776, 1.382]], "N": [[0.363, 10.2, 9.942], [5.934, 0.964, 10.216], [7.014, 5.028, 2.635], [9.794, 2.192, 10.045], [1.203, 1.838, 8.057], [3.12, 0.736, 9.989], [4.901, 6.37, 4.066], [1.081, 9.291, 3.739], [10.098, 1.32, 4.547], [2.058, 5.572, 4.555], [3.17, 7.25, 2.073], [5.495, 1.246, 7.153], [6.528, 0.499, 2.53], [10.179, 6.626, 3.222], [9.859, 5.767, 5.99], [0.522, 1.032, 2.022], [7.704, 0.774, 5.49], [9.364, 4.79, 0.927], [1.595, 3.41, 0.303], [3.867, 9.7, 3.475], [6.758, 5.084, 10.26], [3.444, 4.473, 2.484], [9.99, 10.219, 7.079], [5.892, 8.924, 5.884], [7.871, 7.379, 7.261], [10.331, 4.45, 8.513], [3.628, 5.989, 10.033], [2.549, 5.687, 7.392], [7.187, 6.541, 4.923], [8.344, 0.237, 0.881], [4.489, 3.222, 10.378], [6.522, 3.892, 5.274], [9.088, 9.376, 3.027]], "O": [[7.93, 0.643, 8.615], [7.015, 8.598, 0.905], [0.321, 7.62, 8.275], [1.232, 3.744, 6.137], [10.261, 4.035, 3.788], [3.713, 3.625, 5.685], [5.051, 4.697, 8.159], [5.238, 1.248, 4.682], [8.913, 8.7, 9.273], [1.253, 5.837, 0.939], [6.252, 9.085, 8.669], [2.686, 8.727, 5.903], [9.492, 8.199, 5.328], [9.925, 7.617, 0.773], [6.532, 8.428, 3.224], [4.951, 7.116, 7.711], [4.149, 1.425, 1.978], [7.487, 2.812, 1.364], [1.828, 8.101, 10.197], [9.353, 2.477, 6.87], [2.444, 0.814, 5.21], [6.731, 2.976, 8.733]], "Si": [[0.093, 8.449, 9.859], [4.924, 0.534, 3.172], [0.412, 3.138, 7.415], [0.287, 5.459, 4.43], [6.179, 0.269, 5.86], [7.538, 9.453, 2.264], [10.183, 6.196, 1.523], [2.59, 9.685, 4.623], [5.67, 4.02, 9.539], [10.403, 3.797, 10.23], [3.317, 5.951, 3.278], [9.297, 0.871, 5.969], [10.334, 0.181, 3.358], [7.657, 4.48, 1.176], [10.115, 8.247, 3.781], [7.043, 1.279, 1.083], [8.566, 6.922, 5.755], [9.928, 0.835, 0.665], [5.955, 7.743, 4.574], [4.369, 1.578, 0.269], [3.957, 5.952, 8.326], [6.47, 1.35, 8.567], [2.494, 6.824, 0.583], [6.238, 8.093, 7.421], [6.337, 5.235, 4.186], [2.576, 4.731, 5.995]]}}, "structure_relaxed_by_dft": {"cubic_cell_side_angstrom": 10.403, "positions_angstrom": {"Al": [[5.189, 2.732, 5.856], [9.321, 8.609, 7.507], [7.507, 9.542, 9.84], [1.689, 1.845, 9.811], [9.82, 0.953, 8.57], [3.157, 4.255, 0.703], [0.674, 5.97, 7.625]], "La": [[1.866, 2.779, 3.577], [7.844, 4.653, 7.489], [2.404, 9.742, 1.484], [2.389, 10.268, 7.516], [8.146, 2.672, 3.857], [5.605, 6.773, 1.397]], "N": [[0.365, 10.198, 9.95], [5.931, 0.956, 10.21], [7.009, 5.001, 2.643], [9.799, 2.197, 10.056], [1.2, 1.849, 8.066], [3.115, 0.721, 9.992], [4.897, 6.374, 4.052], [1.084, 9.289, 3.755], [10.088, 1.332, 4.551], [2.043, 5.571, 4.544], [3.146, 7.256, 2.063], [5.487, 1.252, 7.151], [6.516, 0.496, 2.525], [10.171, 6.625, 3.222], [9.845, 5.752, 5.984], [0.518, 1.028, 2.038], [7.702, 0.775, 5.504], [9.36, 4.798, 0.93], [1.603, 3.407, 0.32], [3.878, 9.67, 3.464], [6.755, 5.076, 10.259], [3.446, 4.491, 2.478], [9.998, 10.237, 7.087], [5.889, 8.92, 5.883], [7.874, 7.38, 7.256], [10.335, 4.455, 8.517], [3.627, 5.974, 10.028], [2.551, 5.686, 7.386], [7.184, 6.55, 4.908], [8.342, 0.224, 0.896], [4.493, 3.212, 10.385], [6.528, 3.894, 5.288], [9.083, 9.369, 3.049]], "O": [[7.927, 0.645, 8.63], [7.019, 8.58, 0.898], [0.326, 7.622, 8.254], [1.233, 3.754, 6.135], [10.237, 4.03, 3.778], [3.719, 3.644, 5.656], [5.037, 4.666, 8.155], [5.242, 1.247, 4.68], [8.919, 8.701, 9.248], [1.237, 5.844, 0.892], [6.256, 9.089, 8.658], [2.711, 8.734, 5.91], [9.507, 8.194, 5.362], [9.932, 7.642, 0.779], [6.532, 8.424, 3.209], [4.969, 7.094, 7.712], [4.135, 1.413, 1.98], [7.51, 2.802, 1.357], [1.835, 8.104, 10.167], [9.351, 2.49, 6.874], [2.449, 0.817, 5.173], [6.735, 2.969, 8.737]], "Si": [[0.095, 8.455, 9.842], [4.918, 0.527, 3.176], [0.419, 3.148, 7.418], [0.273, 5.448, 4.431], [6.177, 0.268, 5.872], [7.545, 9.451, 2.261], [10.177, 6.207, 1.519], [2.606, 9.676, 4.612], [5.668, 4.012, 9.543], [0.006, 3.808, 10.24], [3.302, 5.962, 3.275], [9.298, 0.884, 5.973], [10.33, 0.181, 3.377], [7.657, 4.476, 1.178], [10.113, 8.243, 3.795], [7.04, 1.276, 1.081], [8.56, 6.909, 5.753], [9.931, 0.835, 0.675], [5.945, 7.749, 4.564], [4.367, 1.568, 0.269], [3.96, 5.937, 8.322], [6.459, 1.343, 8.564], [2.494, 6.822, 0.568], [6.247, 8.084, 7.414], [6.331, 5.234, 4.191], [2.579, 4.74, 5.98]]}}, "run_times": ["melt and quench on the learned potential PET-MAD-S 1.6 (with VASP's single points, to correct its pressure), 6 runs (94 to 101 atoms): 7,857 to 9,629 s each on 4 vCPUs (AMD EPYC).", "r²SCAN+rVV10 relaxation in VASP, 6 runs (94 to 101 atoms): 279 to 1,200 s each on 16 vCPUs (AMD EPYC, Intel Xeon).", "r²SCAN response to a field in VASP, 4 runs (94 to 99 atoms): 1,143 to 1,733 s each on 16 vCPUs (AMD EPYC).", "r²SCAN+rVV10 force constants in VASP, 4 runs (94 to 99 atoms): 530 to 850 s each on 16 vCPUs (AMD EPYC).", "r²SCAN+rVV10 elastic constants in VASP, 6 runs (94 to 101 atoms): 706 to 1,287 s each on 16 vCPUs (AMD EPYC, Intel Xeon).", "HSE06 levels in VASP, 4 runs (94 to 99 atoms): 148 to 177 s each on 16 vCPUs (AMD EPYC, Intel Xeon).", "r²SCAN optical spectrum in VASP, 4 runs (94 to 99 atoms): 444 to 1,122 s each on 16 vCPUs (AMD EPYC, Intel Xeon)."]}